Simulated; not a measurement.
{"formula": "Nb4Mo3Fe", "space_group": "Pmmm", "property": "magnetic moments under pressure", "method": {"name": "r²SCAN, from cells of slightly less and more volume with the shape and atoms relaxed, at 0 K", "program": "dft", "known_error": "In our tests of r²SCAN on three strongly magnetic metals, the net moment's fall with pressure was within 12% of the measured one in two of them, but three times too small in YFe₂, and in 29 crystals whose d ln m/d ln V was 1 or more, another meta-GGA found no magnetic order in half, and typically differed by a factor of two in the rest."}, "notes": ["The remaining notes are on the crystal's structure and ground state.", "r²SCAN puts the magnetic metals Cr, Fe and Co too low in energy beside many of their compounds, so one that has been made can seem unstable, most of all where that element is among its competing phases.", "r²SCAN can give a metal moments that are too large, or that the real one lacks, and can choose the wrong order."], "structure": {"cell": {"a": 3.208, "b": 4.51, "c": 8.985}, "sites": [["Nb", "1a", 0, 0, 0], ["Nb", "1c", 0, 0, 0.5], ["Nb", "2r", 0, 0.5, 0.2552], ["Mo", "1f", 0.5, 0.5, 0], ["Mo", "2s", 0.5, 0, 0.2558], ["Fe", "1h", 0.5, 0.5, 0.5]], "relaxed_in": "r²SCAN", "starting_structure": "a calculated one from the Alexandria database"}, "values": {"log_moment_slope_with_log_volume": 3.32, "hydrostatic_bulk_modulus_GPa": 204}, "ground_state": {"method": "r²SCAN", "program": "dft", "energy_above_hull_meV_per_atom": 46, "magnetic_order": "antiferromagnetic"}, "notes_on_the_results": {"notes": ["With 2% less and more volume (steps of 0.02 in ln V), and the shape and atoms relaxed, in the same magnetic order, the pressure changes by +4.25 and −3.90 GPa, which is a bulk modulus of 204 GPa. Each 1% of volume changes a by 0.34%, b by 0.33% and c by 0.33%.", "The integral of the spin density's size, which is 0.45 μB per atom, changes by −6.64% when squeezed and by +6.64% when stretched, so d ln m/d ln V is 3.32."]}, "run_times": {"this_property": ["r²SCAN relaxation in a fixed cell, 6 runs (16 atoms, 320 k-points, spin-polarised): from 42 s (2 steps) to 91 s (3 steps) on 16 vCPUs, summing to 6.7 min."]}}